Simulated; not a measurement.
{"formula": "Ni3Zn", "space_group": "I4/mmm", "property": "relaxed structure and formation energy", "method": {"name": "r²SCAN", "program": "dft", "known_error": "On magnetic metals in our tests, it missed measured formation enthalpies by 0.08 eV per atom and volumes by 2% on average. Its competing phases and elements may have used any of our builds. Put on one zero, their energies agreed within 0.13 meV per atom in nine of ten, but about one magnetic run in fifty ended in another state."}, "notes": ["A learned potential took the relaxation's first steps, and DFT finished it. No distortion of lower symmetry was looked for, except any that an order of spins or orbitals brings, so the crystal may be unstable against one.", "The hull is built from a list of measured and predicted phases of these elements, in the same method. Most of those were relaxed by a learned potential and then loosely by DFT, which in a few left the potential's cell as it was.", "In our tests the cohesive energies of 22 transition metals missed by 0.4 eV per atom on average, and a compound carries its elements' errors in proportion.", "The states at the Fermi level are averaged over about 0.1 eV.", "A label such as Ni1 counts that element's sites, in the structure's order.", "The formation energy is relative to ferromagnetic fcc Ni and hcp Zn.", "The relaxed crystal is itself among the listed phases, one from the Materials Project.", "r²SCAN can give a metal moments that are too large, or that the real one lacks, and can choose the wrong order."], "structure": {"cell": {"a": 3.575, "c": 6.904}, "sites": [["Ni", "2a", 0, 0, 0], ["Ni", "4d", 0, 0.5, 0.25], ["Zn", "2b", 0, 0, 0.5]], "relaxed_in": "r²SCAN", "before_relaxation": {"source": "a calculated one from the Materials Project", "space_group": "I4/mmm", "cell": {"a": 3.582, "c": 6.885}, "sites": [["Ni", "2a", 0, 0, 0], ["Ni", "4d", 0, 0.5, 0.25], ["Zn", "2b", 0, 0, 0.5]]}}, "values": {"formation_energy_eV_per_atom": -0.107, "energy_above_hull_meV_per_atom": 20, "cohesive_energy_eV_per_atom": 3.96, "band_gap_eV": 0.0, "states_at_fermi_level_per_eV_per_atom": 0.78, "unenhanced_sommerfeld_coefficient_mJ_per_K2_per_mol_of_atoms": 1.83, "density_g_per_cm3": 9.09, "volume_Å3_per_atom": 11.03, "magnetic_order": "ferromagnetic", "kind_of_order_is_decided_in_this_method": true, "net_moment_μB_per_formula_unit": 1.55, "dimensions_of_bonding": 3, "is_polar": false, "nearest_neighbours_Å": {"Ni–Ni": 2.48, "Ni–Zn": 2.48}, "neighbours": {"Ni1": "8 Ni at 2.48 Å and 4 Zn at 2.53 Å [cuboctahedron]", "Ni2": "8 Ni (4 at 2.48 and 4 at 2.53 Å) and 4 Zn at 2.48 Å [cuboctahedron]", "Zn": "12 Ni (8 at 2.48 and 4 at 2.53 Å) [cuboctahedron]"}, "shortest_distances_of_other_pairs_Å": {"Zn–Zn": 3.57}, "lowest_mixture_of_other_formulas": [{"formula": "NiZn", "space_group": "P4/mmm", "share_of_atoms": 0.5, "formation_energy_eV_per_atom": -0.254, "structure_is_from": "the Materials Project"}, {"formula": "Ni", "share_of_atoms": 0.5}], "energy_above_that_mixture_meV_per_atom": 20}, "notes_on_the_results": {"notes": ["Another structure of this formula, one from the Materials Project in space group Pm-3m, lies 2 meV per atom above the crystal, which counts as a tie, and has nearly the same volume."]}, "run_times": {"relaxation_and_ground_state": ["The learned potential PET-OMat, first guess at the structure, which DFT may not use (4 atoms): 11 s on 4 vCPUs (AMD EPYC).", "r²SCAN single point, 12 runs: from 6 s (4 atoms, 200 k-points, spin-polarised) to 60 s (16 atoms, 256 k-points, spin-polarised, light settings) on 4 vCPUs, summing to 2.8 min.", "r²SCAN single point, 5 runs (8 atoms, spin-polarised): from 8 s (500 k-points, light settings) to 21 s (1,080 k-points) on 16 vCPUs, summing to 65 s.", "r²SCAN relaxation (4 atoms, 864 k-points, spin-polarised, 6 steps): 15 s on 4 vCPUs (Intel Xeon).", "r²SCAN relaxation, 3 runs (spin-polarised): from 9 s (4 atoms, 4,800 k-points, 4 steps) to 15 s (8 atoms, 480 k-points, 5 steps) on 16 vCPUs, summing to 37 s.", "r²SCAN single point with band energies (4 atoms, 4,800 k-points, bands at 399 k-points, spin-polarised): 82 s on 4 vCPUs (Intel Xeon).", "Together these used 46 vCPU-minutes."]}}